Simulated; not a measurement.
{"material": "amorphous SiO₂/largely crystalline HfO₂ with an oxide layer of 50% Ce and 50% Te", "family": "dipole layers between amorphous silica and largely crystalline hafnia", "design": {"dopant": "Ce", "codopant": "Te", "share": 50}, "added_cations_1e14_per_cm2": {"Ce": 3.63, "Te": 3.63}, "method": "Learned potentials made this structure. NEP89 quenched the two films, and PET-MAD relaxed them, and then, with every mass set to 25 u, melted the middle of the stack at 5000 K, held it at 3200 K for 4.5 ps, cooled it to 1400 K in 9 ps and then to 100 K, and relaxed it. r²SCAN at 500 eV (PAW, Γ point, dipole correction) then relaxed it for up to 12 steps, towards 0.12 eV/Å. Atoms tagged 0 stayed where the potentials put them, and those tagged 2 moved as one body. The undoped stacks' and crystalline oxides' values were calculated beforehand in the DFT code, with the same PAW files. A threshold shift is the vacuum step of a blank, which is the same stack with a layer of HfO₂, less this stack's.", "check_against_measurements": "This method missed its check: for six elements, differences between mean shifts were 0.32 V off, where 0.25 was allowed and predicting no change gives 0.44. That supports a large change's direction, and not its size. The other quantities are unchecked. No measured shift was compared for Ce. No measured shift was compared for Te.", "limits": "There is no silicon channel, gate metal or fixed charge, and the layer was put at the interface by hand. The potentials have no explicit long-range electrostatics. PET-MAD's energies favour large dipoles more than r²SCAN's do, so it probably exaggerates differences between layers. The slab's free faces can set its gap. The melt's height is fixed by an assumed volume for each oxide, which the added thickness mostly repeats.", "note": "This is one small glass. Its step scatters from glass to glass by 0.6 to 1.2 V, depending on the layer, so only the mean of many is a prediction. A state's shares are as the DFT code divides it among the atoms, and another division would give other shares.", "zero_of_the_shifts": "The blank only adds HfO₂ to HfO₂, which should shift nothing, yet its vacuum step lies 0.26 ± 0.05 V from that of the stack with no layer, for an unknown cause. So the zero of these shifts is unsure by about that much, and those from the blank were mostly more negative than the measured ones.", "threshold_shift_of_all_cells_V": {"mean": -0.607, "standard_error": 0.07, "cells": 121, "mean_from_the_stack_with_no_layer": -0.352}, "r2SCAN": {"vacuum_step_hafnia_less_silica_eV": -1.417, "slab_gap_eV": 0.982, "highest_filled_state_shares": {"O": 0.93, "Si": 0.04, "Hf": 0.0, "Te": 0.0, "Ce": 0.03}, "lowest_empty_state_shares": {"O": 0.04, "Si": 0.0, "Hf": 0.0, "Te": 0.0, "Ce": 0.96}, "threshold_shift_V": 0.39, "largest_force_left_eV_per_angstrom": 0.094, "dopants": {"Ce": {"effective_coordination_number": 5.02, "oxygen_bond_angstrom": 2.223, "share_of_its_oxygens_on_Si": 0.26, "share_of_its_oxygens_on_Hf": 0.7}, "Te": {"effective_coordination_number": 3.21, "oxygen_bond_angstrom": 1.916, "share_of_its_oxygens_on_Si": 0.08, "share_of_its_oxygens_on_Hf": 0.69}}, "Si_O_Si_bridges": 44, "oxygens_on_one_Si": 8, "O_O_bonds": 0}, "structure_from_the_learned_potentials": {"cell_angstrom": [10.5, 10.5, 30.0], "elements": "O Si O Si O O O O O O Si O Si O O O O Si O Si O O O Si O O Si O O O O Si Si Si O O Si O Si O O O O O O O Si Si Si O Si O Si Si O Si O O O O Si O Si Si O O O O O O Si O O Hf O O O O O O O Hf O O Hf O O Hf Hf Hf Hf O O O O O Hf O O O O O Hf O Hf Hf Hf O Hf O Hf Hf O O O Hf O Hf Hf O O O O Hf O O O O O O Hf O O Hf O O Hf O O Hf Hf O O O O Te O O Te O O O Te O O O O O Ce O O Ce O Te Ce Ce O O", "tags": "100011000101101101011011100110011111000111001110001001111000010000000100112112122211122211122211212112212121122112112112212212222112221121122211111111111111111111111111", "positions_angstrom": [[1.024, 0.374, 10.322], [8.499, 0.38, 6.6], [6.005, 5.307, 8.192], [9.253, 5.872, 7.135], [0.042, 6.152, 13.604], [6.99, 3.851, 10.065], [2.183, 1.842, 8.381], [8.112, 10.235, 8.043], [0.698, 2.908, 6.46], [6.394, 8.931, 9.521], [9.8, 2.844, 7.307], [10.403, 5.914, 10.54], [0.984, 1.78, 9.512], [5.594, 0.103, 7.573], [4.285, 2.184, 11.299], [4.013, 6.907, 16.108], [1.512, 9.627, 8.049], [6.724, 8.0, 10.806], [10.091, 1.973, 8.644], [9.57, 7.127, 9.942], [4.326, 4.218, 9.795], [7.318, 10.379, 5.588], [6.372, 0.919, 10.038], [3.875, 3.786, 11.28], [6.692, 8.84, 12.204], [7.854, 5.862, 6.302], [1.434, 7.113, 6.286], [4.081, 9.154, 12.376], [5.669, 6.763, 11.082], [1.994, 0.681, 6.02], [9.397, 4.352, 7.673], [3.722, 6.566, 14.531], [1.183, 9.315, 10.64], [5.508, 9.504, 13.084], [0.929, 7.334, 16.038], [7.259, 5.177, 12.481], [5.011, 2.874, 6.385], [5.503, 6.865, 6.085], [4.252, 7.87, 6.092], [8.18, 7.355, 10.74], [1.392, 9.158, 12.248], [1.626, 10.123, 16.938], [9.069, 6.907, 8.398], [4.816, 9.271, 5.377], [2.54, 8.575, 10.029], [5.134, 6.603, 13.686], [7.609, 3.84, 11.57], [2.5, 8.381, 8.441], [2.096, 2.129, 6.776], [8.59, 2.023, 6.577], [5.748, 5.826, 12.406], [5.71, 4.23, 5.804], [5.738, 3.947, 9.068], [2.697, 9.099, 13.199], [9.118, 3.466, 11.661], [5.766, 1.5, 11.433], [1.14, 2.924, 10.584], [1.685, 7.072, 7.905], [0.053, 6.23, 6.167], [9.991, 10.393, 6.294], [1.025, 9.971, 6.519], [6.772, 2.566, 12.186], [6.66, 10.376, 8.755], [6.28, 5.552, 6.591], [3.852, 8.416, 7.559], [5.303, 1.534, 5.503], [3.381, 3.003, 6.351], [5.571, 2.79, 7.929], [1.128, 8.597, 5.691], [6.212, 4.699, 18.768], [5.718, 0.02, 5.95], [2.946, 6.941, 5.6], [1.058, 4.649, 17.006], [9.739, 9.385, 20.38], [6.301, 9.095, 22.804], [5.348, 1.115, 16.126], [4.555, 7.679, 20.845], [6.299, 3.848, 22.805], [8.676, 2.272, 17.833], [8.052, 3.522, 24.616], [8.051, 8.774, 24.617], [4.549, 4.963, 23.098], [4.588, 4.858, 20.959], [9.883, 9.894, 18.454], [4.739, 3.464, 19.585], [9.8, 9.097, 22.8], [1.058, 1.08, 24.563], [8.05, 10.211, 23.09], [3.246, 0.705, 15.885], [9.866, 6.243, 20.46], [6.254, 0.65, 20.271], [9.803, 1.122, 22.609], [4.552, 1.08, 24.563], [2.797, 3.85, 22.806], [4.948, 4.408, 12.37], [6.471, 10.273, 18.513], [4.551, 10.21, 23.091], [5.747, 7.191, 18.191], [1.048, 3.52, 24.623], [4.549, 10.334, 21.074], [2.609, 6.429, 18.96], [6.3, 6.373, 22.614], [2.8, 7.626, 24.195], [2.591, 10.243, 14.318], [2.8, 2.373, 24.19], [8.102, 3.848, 19.067], [9.8, 2.376, 24.191], [8.466, 7.758, 20.373], [9.962, 5.964, 17.032], [1.046, 8.773, 24.617], [1.05, 4.961, 23.098], [2.846, 0.696, 20.417], [6.71, 2.574, 19.978], [2.803, 1.126, 22.603], [0.582, 3.34, 14.192], [1.716, 4.474, 19.068], [4.546, 3.52, 24.619], [5.175, 5.562, 17.196], [2.573, 7.353, 20.754], [9.803, 3.845, 22.804], [8.043, 1.083, 24.561], [3.069, 5.116, 14.571], [1.056, 6.333, 24.567], [1.049, 10.213, 23.09], [4.18, 9.618, 16.985], [2.805, 6.376, 22.611], [2.799, 9.101, 22.808], [9.8, 6.372, 22.613], [8.052, 6.332, 24.569], [3.566, 2.403, 14.722], [2.006, 3.673, 15.391], [6.298, 1.123, 22.605], [4.551, 8.77, 24.617], [6.301, 7.624, 24.195], [8.109, 5.111, 20.79], [1.285, 5.407, 20.896], [9.8, 7.628, 24.193], [2.457, 2.828, 19.903], [8.054, 10.379, 20.943], [6.298, 2.375, 24.188], [8.052, 4.962, 23.096], [4.55, 6.33, 24.573], [0.956, 0.056, 20.92], [2.016, 2.071, 16.713], [0.627, 7.931, 20.895], [6.066, 9.856, 16.672], [5.647, 0.604, 12.78], [2.592, 4.528, 11.807], [9.134, 2.764, 16.003], [10.344, 6.974, 18.594], [4.459, 1.476, 19.329], [8.904, 7.08, 15.645], [0.41, 0.846, 17.763], [2.679, 7.643, 13.923], [3.759, 4.322, 17.999], [8.332, 4.863, 17.317], [5.509, 9.296, 14.651], [5.847, 4.453, 15.684], [5.67, 2.815, 14.478], [10.127, 4.388, 19.264], [2.663, 9.166, 19.468], [6.246, 6.779, 20.269], [7.705, 2.102, 15.047], [10.28, 7.72, 14.513], [0.487, 4.426, 12.007], [2.513, 8.145, 17.56], [10.377, 8.53, 10.132], [10.008, 0.987, 16.057]]}, "structure_after_r2SCAN": {"cell_angstrom": [10.5, 10.5, 30.0], "elements": "O Si O Si O O O O O O Si O Si O O O O Si O Si O O O Si O O Si O O O O Si Si Si O O Si O Si O O O O O O O Si Si Si O Si O Si Si O Si O O O O Si O Si Si O O O O O O Si O O Hf O O O O O O O Hf O O Hf O O Hf Hf Hf Hf O O O O O Hf O O O O O Hf O Hf Hf Hf O Hf O Hf Hf O O O Hf O Hf Hf O O O O Hf O O O O O O Hf O O Hf O O Hf O O Hf Hf O O O O Te O O Te O O O Te O O O O O Ce O O Ce O Te Ce Ce O O", "tags": "100011000101101101011011100110011111000111001110001001111000010000000100112112122211122211122211212112212121122112112112212212222112221121122211111111111111111111111111", "positions_angstrom": [[1.022, 0.35, 10.333], [8.499, 0.38, 6.6], [6.005, 5.307, 8.192], [9.253, 5.872, 7.135], [0.089, 6.106, 13.596], [7.001, 3.823, 10.053], [2.183, 1.842, 8.381], [8.112, 10.235, 8.043], [0.698, 2.908, 6.46], [6.412, 8.923, 9.53], [9.8, 2.844, 7.307], [10.4, 5.865, 10.526], [0.987, 1.757, 9.509], [5.594, 0.103, 7.573], [4.294, 2.156, 11.327], [4.113, 6.766, 16.111], [1.512, 9.627, 8.049], [6.756, 7.98, 10.804], [10.091, 1.973, 8.644], [9.588, 7.098, 9.939], [4.335, 4.205, 9.815], [7.318, 10.379, 5.588], [6.37, 0.907, 10.03], [3.898, 3.763, 11.302], [6.745, 8.819, 12.206], [7.854, 5.862, 6.302], [1.434, 7.113, 6.286], [4.133, 9.067, 12.358], [5.717, 6.73, 11.099], [1.994, 0.681, 6.02], [9.397, 4.352, 7.673], [3.808, 6.439, 14.533], [1.203, 9.29, 10.655], [5.545, 9.453, 13.075], [1.045, 7.18, 16.035], [7.329, 5.111, 12.466], [5.011, 2.874, 6.385], [5.503, 6.865, 6.085], [4.252, 7.87, 6.092], [8.207, 7.332, 10.746], [1.446, 9.091, 12.257], [1.715, 9.958, 16.948], [9.069, 6.907, 8.398], [4.816, 9.271, 5.377], [2.56, 8.572, 10.027], [5.23, 6.508, 13.712], [7.647, 3.776, 11.544], [2.5, 8.381, 8.441], [2.096, 2.129, 6.776], [8.59, 2.023, 6.577], [5.825, 5.767, 12.402], [5.71, 4.23, 5.804], [5.738, 3.947, 9.068], [2.76, 8.976, 13.193], [9.15, 3.376, 11.647], [5.767, 1.465, 11.423], [1.195, 2.898, 10.581], [1.685, 7.072, 7.905], [0.053, 6.23, 6.167], [9.991, 10.393, 6.294], [1.025, 9.971, 6.519], [6.8, 2.505, 12.168], [6.66, 10.376, 8.755], [6.28, 5.552, 6.591], [3.852, 8.416, 7.559], [5.303, 1.534, 5.503], [3.381, 3.003, 6.351], [5.571, 2.79, 7.929], [1.128, 8.597, 5.691], [6.264, 4.517, 18.76], [5.718, 0.02, 5.95], [2.946, 6.941, 5.6], [1.083, 4.463, 17.0], [9.799, 9.191, 20.357], [6.347, 8.88, 22.788], [5.449, 0.991, 16.177], [4.6, 7.454, 20.83], [6.344, 3.633, 22.789], [8.657, 2.128, 17.726], [8.097, 3.307, 24.6], [8.097, 8.559, 24.601], [4.594, 4.748, 23.083], [4.605, 4.625, 20.941], [9.951, 9.73, 18.426], [4.789, 3.282, 19.538], [9.845, 8.881, 22.785], [1.103, 0.865, 24.548], [8.095, 9.996, 23.075], [3.348, 0.546, 15.894], [9.917, 6.028, 20.453], [6.303, 0.478, 20.276], [9.848, 0.907, 22.594], [4.597, 0.865, 24.547], [2.843, 3.634, 22.79], [5.018, 4.359, 12.355], [6.533, 10.082, 18.524], [4.597, 9.995, 23.076], [5.804, 7.013, 18.181], [1.094, 3.305, 24.608], [4.592, 10.139, 21.058], [2.673, 6.244, 18.942], [6.346, 6.158, 22.598], [2.845, 7.411, 24.18], [2.654, 10.086, 14.349], [2.845, 2.158, 24.175], [8.162, 3.668, 19.045], [9.846, 2.161, 24.176], [8.535, 7.548, 20.322], [10.019, 5.833, 16.987], [1.091, 8.558, 24.602], [1.096, 4.746, 23.082], [2.896, 0.529, 20.428], [6.77, 2.388, 19.954], [2.848, 0.911, 22.588], [0.644, 3.255, 14.25], [1.751, 4.283, 19.051], [4.591, 3.305, 24.604], [5.298, 5.383, 17.169], [2.618, 7.138, 20.76], [9.849, 3.63, 22.789], [8.089, 0.868, 24.545], [3.18, 4.976, 14.609], [1.102, 6.118, 24.552], [1.094, 9.997, 23.074], [4.281, 9.462, 17.002], [2.85, 6.161, 22.595], [2.844, 8.886, 22.793], [9.845, 6.157, 22.598], [8.098, 6.117, 24.553], [3.67, 2.243, 14.729], [2.1, 3.531, 15.413], [6.344, 0.908, 22.589], [4.597, 8.555, 24.601], [6.347, 7.409, 24.18], [8.15, 4.918, 20.784], [1.352, 5.213, 20.875], [9.846, 7.413, 24.177], [2.496, 2.632, 19.859], [8.097, 10.153, 20.926], [6.344, 2.16, 24.173], [8.098, 4.747, 23.08], [4.596, 6.114, 24.557], [1.009, -0.147, 20.893], [2.106, 1.908, 16.713], [0.676, 7.726, 20.883], [6.155, 9.728, 16.68], [5.649, 0.558, 12.767], [2.634, 4.498, 11.885], [9.166, 2.571, 15.921], [10.454, 6.731, 18.592], [4.515, 1.293, 19.336], [9.003, 7.027, 15.639], [0.481, 0.669, 17.726], [2.76, 7.505, 13.899], [3.838, 4.157, 17.932], [8.383, 4.818, 17.394], [5.526, 9.255, 14.639], [6.013, 4.272, 15.662], [5.754, 2.652, 14.448], [10.187, 4.126, 19.311], [2.715, 8.966, 19.458], [6.33, 6.599, 20.26], [7.79, 1.86, 14.921], [10.398, 7.652, 14.539], [0.511, 4.378, 11.995], [2.634, 7.965, 17.576], [10.407, 8.49, 10.153], [10.102, 0.851, 16.017]]}, "run_times": ["melt and quench of 2 cells with the learned potential PET-MAD, 64 runs (168 atoms): 3,313 to 7,117 s each on 4 vCPUs (AMD EPYC).", "r²SCAN relaxation, 127 runs (168 atoms): 425 to 18,325 s each on 16 vCPUs (AMD EPYC, Intel Xeon).", "HSE06 single point, 4 runs (168 atoms): 764 to 3,109 s each on 16 vCPUs (AMD EPYC, Intel Xeon)."]}